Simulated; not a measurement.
{"formula": "CeMn4Al8", "space_group": "I4/mmm", "property": "Bader charges", "method": {"name": "r²SCAN, with Bader's analysis of the density", "program": "our DFT code", "known_error": "In our tests on over 100 crystals, our DFT code's and VASP's mean charges of an element differed by 0.01 e in the median, and by about 0.3 e at most, in perchlorates, where our DFT code's match a calculation with all the electrons."}, "notes": ["Sites are numbered by element in the order of the structure's list, and are given only where an element's atoms differ by 0.05 e or more.", "A Bader charge is not an oxidation state: in a salt it's usually smaller, and in an alloy it also counts how the atoms share the space.", "Our own script averages the atoms' charges, and gives any maximum of the density on a bond between two like atoms of a non-metal or metalloid to those atoms.", "Electrons between the atoms, as in an electride, count as an atom's unless the density has a maximum there.", "The remaining notes are on the crystal's structure and ground state.", "r²SCAN leaves the 4f electron of trivalent Ce at the Fermi level, which can make an insulator a metal. A partly filled 4f shell has several states in r²SCAN, and a calculation can end in one that is up to 0.1 eV per atom above the lowest.", "r²SCAN can give a metal moments that are too large, or that the real one lacks, and can choose the wrong order."], "values": {"mean_charges_e": {"Ce": 1.25, "Mn": -0.98, "Al": 0.33}, "charges_of_unlike_sites_e": {"Al1": 0.28, "Al2": 0.38}, "mean_basin_volumes_Å3": {"Ce": 20.4, "Mn": 17.7, "Al": 14.3}}, "structure": {"cell": {"a": 8.974, "c": 5.103}, "sites": [["Ce", "2a", 0, 0, 0], ["Mn", "8f", 0.25, 0.25, 0.25], ["Al", "8i", 0.3446, 0, 0], ["Al", "8j", 0.2768, 0.5, 0]], "relaxed_in": "r²SCAN", "starting_structure": "a calculated one from the Materials Project"}, "ground_state": {"method": "r²SCAN", "program": "our DFT code", "energy_above_hull_meV_per_atom": 1, "magnetic_order": "antiferromagnetic"}, "run_times": {"this_property": ["Our DFT code, r²SCAN single point with Bader charges (26 atoms, 250 k-points, spin-polarised): 70 s on 16 vCPUs (AMD EPYC)."]}}